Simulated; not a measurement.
{"formula": "Fe2BP3O12", "space_group": "P6_3/m", "property": "orbital make-up of the electronic states", "method": {"name": "r²SCAN+U (U = 2.5 eV on Fe), with Löwdin's projections of the states", "program": "our DFT code", "known_error": "In our tests on eleven compounds of Cr to Ni, VASP's U, which acts on other orbitals than our DFT code's, gave the d states 1 to 9 points more of the valence edge, in one made the lowest empty state another band's, and moved the d states' centre up by up to 0.4 eV and the anion's p down by up to 0.6 in the five where those were compared, while another choice of orbitals often changes a share by 10 to 60% of itself."}, "notes": ["Our DFT code projects the states on free atoms' orbitals, made orthogonal by Löwdin's method, and our own script averages over energy, so counts and shares are approximate.", "A shell's centre is the mean energy of the middle 80% of its filled states, over all its element's atoms, and its marks are the means around their 10% and 90% points. Its count includes its share of the bonds, so a formally empty shell has one too.", "What a shell has below the lowest energy that is counted, as in the 2s bands of N, O and F, is left out, so its count can be short.", "Energies are from the valence-band top, and states are counted down to −12 eV. A shell may have gaps between its marks, so its centre is a mean and needn't be a level. Weight in a distant band can pull a mark far out, and the centre too.", "The U lowers the filled states of the shell that it acts on and raises the empty ones, so these figures depend on its size.", "The shares of the highest filled and the lowest empty state are means over any states that are degenerate with them. Those within 0.3 eV can differ, since a flatter band nearby can outweigh that state.", "The rest of the states lies in shells that aren't named, such as most elements' outer s, or in no orbital, as between the atoms. Most metals' empty p shells aren't projected on, so their neighbours' counts and shares take in part of that weight.", "The remaining notes are on the crystal's structure and ground state.", "In our tests on oxides, the gap in r²SCAN with a U missed measured ones by 0.5 eV on average, and was about as often too wide as too narrow.", "r²SCAN+U can choose the wrong magnetic order, or give one to a crystal that really has none."], "structure": {"cell": {"a": 8.037, "c": 7.44}, "sites": [["Fe", "4f", "1/3", "2/3", 0.0485], ["B", "2a", 0, 0, 0.25], ["P", "6h", 0.3601, 0.0452, 0.25], ["O", "6h", 0.0577, 0.1903, 0.25], ["O", "6h", 0.1251, 0.5219, 0.25], ["O", "12i", 0.1629, 0.7298, 0.5798]], "relaxed_in": "r²SCAN+U (U = 2.5 eV on Fe)", "starting_structure": "a measured one from the Crystallography Open Database"}, "values": {"filled_shells": {"Fe 3d": {"electrons_per_atom": 5.6, "centre_eV": -5.61, "lower_mark_eV": -7.4, "upper_mark_eV": -1.7}, "B 2p": {"electrons_per_atom": 1.1, "centre_eV": -6.17, "lower_mark_eV": -9.2, "upper_mark_eV": -3.3}, "P 3p": {"electrons_per_atom": 1.1, "centre_eV": -5.3, "lower_mark_eV": -8.3, "upper_mark_eV": -2.2}, "O 2p": {"electrons_per_atom": 5.1, "centre_eV": -2.99, "lower_mark_eV": -7.4, "upper_mark_eV": -0.5}}, "shares_within_0.3_eV_of_the_valence_band_top_percent": {"O 2p": 92, "Fe 3d": 6, "the rest": 2}, "shares_within_0.3_eV_of_the_conduction_band_bottom_percent": {"Fe 3d": 90, "O 2p": 8, "P 3p": 1, "the rest": 1}, "shares_of_the_highest_filled_state_percent": {"O 2p": 90, "Fe 3d": 7, "the rest": 2}, "shares_of_the_lowest_empty_state_percent": {"Fe 3d": 92, "O 2p": 5, "P 3p": 1, "the rest": 2}}, "ground_state": {"method": "r²SCAN+U", "program": "our DFT code", "energy_above_hull_meV_per_atom": 0, "magnetic_order": "antiferromagnetic"}, "run_times": {"this_property": ["Our DFT code, r²SCAN+U single point with density of states (36 atoms, 4×4×4 k-mesh, 8×8×8 k-mesh for the density of states, spin-polarised): 2.4 min on 16 vCPUs (Intel Xeon)."]}}